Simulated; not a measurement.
{"series": "Cu through openings in monolayer 1T-TiS₂", "what_changes": "the opening", "about": "These values are gathered from the members' own records, and the series may have further members that aren't given here. A pair of members is compared in the methods that have both. The methods disagree on it if two put it in opposite orders, each by more than any stated margin, and it's otherwise too close to tell if one is within that margin. Signs are counted likewise. A percentage is null where the mean size is within the margin. Agreement between methods doesn't show that they're right.", "quantities": [{"quantity": "the barrier for one neutral atom to pass through, from where it lands on the upper face (0 where it falls into the opening; a low one can hide a deep trap, as it leaves out the energy to get away), in eV", "methods_and_checks": ["Plane-wave PAW DFT in our DFT code, on a neutral, free-standing sheet. r²SCAN+rVV10 (in TaS₂ and NbS₂, rev-vdW-DF2) relaxed the minima and paths, which the learned potential PET-MAD-S 1.6 proposed, and the other functionals are single points at its structures. The barriers are unchecked, as we found no measured one for a metal's passage through a known opening. Against related measurements, mostly on supported sheets or bulk crystals, r²SCAN+rVV10 missed two of our marks. Taking a top under the free atom's energy plus 0.3 eV as passable, it gave 4 of 5 reported outcomes (3 of them inferred with DFT's help), but not the only one that was blocked, Au at bilayer silica. For K on graphene it gave a binding 46% (0.46 eV) stronger, and a height just over 7% lower, than those on graphite, against marks of 25% and 7%. It met our marks on 6 bond lengths in graphene's holes (1.2% off on average; 4 are EXAFS fits of N-doped carbon powders) and on adatoms' sites and magnetism (5 of 6 right, but not Co's site). The search can miss a lower path or minimum. A second one, with other random starts and twice the effort, moved 5 of 58 random cases' barriers by over 0.1 eV: one down by 0.4 eV (53%), and four up by 8 to 14%. Another learned potential led DFT to a barrier over 0.1 eV lower in 2 of 27 (by 4 to 5%), and to such a deeper minimum in 1 of 28 (by 7% of its binding). Cells about twice as large moved 10 barriers by 0.05 eV on average (1.5% of their mean, but 45% of the smallest), and their binding energies by up to 7%, though the cases that depend most on the k-mesh weren't among them. In 4 cases VASP, on the same structures, differed by up to 0.02 eV in the barrier (at most 8%) and up to 0.13 eV in the binding energy (29% of that one)."], "members": [{"member": "no defect", "r²SCAN+rVV10": 2.1, "HSE06+rVV10": 1.85, "rev-vdW-DF2": 1.99, "RPBE": 2.01}, {"member": "one S vacancy in the upper face", "note": "In r²SCAN+rVV10 the cell's moment is 3 μB at the upper landing and 1 at the top, so the barrier assumes that the spin changes freely on the way.", "r²SCAN+rVV10": 1.05, "HSE06+rVV10": 1.05, "rev-vdW-DF2": 0.78, "RPBE": 0.97}]}, {"quantity": "the atom's binding energy in the deepest minimum that was found at the opening with the sheet's atoms in their places, from the free atom (positive where it binds), in eV", "methods_and_checks": ["Plane-wave PAW DFT in our DFT code, on a neutral, free-standing sheet. r²SCAN+rVV10 (in TaS₂ and NbS₂, rev-vdW-DF2) relaxed the minima and paths, which the learned potential PET-MAD-S 1.6 proposed, and the other functionals are single points at its structures. The barriers are unchecked, as we found no measured one for a metal's passage through a known opening. Against related measurements, mostly on supported sheets or bulk crystals, r²SCAN+rVV10 missed two of our marks. Taking a top under the free atom's energy plus 0.3 eV as passable, it gave 4 of 5 reported outcomes (3 of them inferred with DFT's help), but not the only one that was blocked, Au at bilayer silica. For K on graphene it gave a binding 46% (0.46 eV) stronger, and a height just over 7% lower, than those on graphite, against marks of 25% and 7%. It met our marks on 6 bond lengths in graphene's holes (1.2% off on average; 4 are EXAFS fits of N-doped carbon powders) and on adatoms' sites and magnetism (5 of 6 right, but not Co's site). The search can miss a lower path or minimum. A second one, with other random starts and twice the effort, moved 5 of 58 random cases' barriers by over 0.1 eV: one down by 0.4 eV (53%), and four up by 8 to 14%. Another learned potential led DFT to a barrier over 0.1 eV lower in 2 of 27 (by 4 to 5%), and to such a deeper minimum in 1 of 28 (by 7% of its binding). Cells about twice as large moved 10 barriers by 0.05 eV on average (1.5% of their mean, but 45% of the smallest), and their binding energies by up to 7%, though the cases that depend most on the k-mesh weren't among them. In 4 cases VASP, on the same structures, differed by up to 0.02 eV in the barrier (at most 8%) and up to 0.13 eV in the binding energy (29% of that one)."]}]}